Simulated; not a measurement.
{"formula": "Al5S8", "space_group": "F-43m", "property": "plasma frequency and Fermi velocity", "method": {"name": "r²SCAN", "program": "The DFT code and BoltzTraP2 26.3.1", "known_error": "In our tests on 28 metals, its plasma frequencies missed the measured ones by 13% in the median and were mostly too high, most of all in the magnets Fe and FeSn, at 1.7 and 2.6 times the measured."}, "notes": ["BoltzTraP2 interpolated the bands from 45 irreducible k-points. The sums over the Fermi surface are at 300 K, without spin–orbit coupling. The plasma frequency is Drude's, unscreened. All electrons are taken to have one mean free path λ, which isn't calculated. Correlations that make electrons heavier are left out.", "These are the figures of the magnetic order that is given, and can change much with that order."], "caution": "The crystal's structure or ground state is in some doubt; see the notes after the results.", "values": {"plasma_frequency_eV": 1.49, "rms_fermi_velocity_1e5_m_per_s": 2.11, "resistivity_times_mean_free_path_1e-16_ohm_m2": 51.3, "spin_polarisation_of_current_percent": -97}, "structure": {"cell": {"a": 9.891}, "sites": [["Al", "4a", 0, 0, 0], ["Al", "16e", 0.3827, 0.3827, 0.3827], ["S", "16e", 0.1334, 0.1334, 0.1334], ["S", "16e", 0.6205, 0.6205, 0.6205]], "relaxed_in": "r²SCAN", "starting_structure": "a calculated one from the Alexandria database"}, "ground_state": {"method": "r²SCAN", "program": "dft", "energy_above_hull_meV_per_atom": 75, "magnetic_order": "ferromagnetic"}, "notes_on_the_results": {"notes": ["The mean plasma frequency is 0.18 eV for the majority spin and 1.48 eV for the minority spin, which add in squares. In these sums the two spins have 0.02 and 0.33 states per eV and atom, with root-mean-square velocities of 1.03 and 2.16 × 10⁵ m/s. With one relaxation time, the current's spin polarisation is 97%, in favour of the minority spin.", "The remaining notes are on the crystal's structure and ground state.", "DFT often gives a metal weak moments that the real one lacks, so this one's may not be real."]}, "run_times": {"this_property": ["r²SCAN single point with band energies, 3 runs (13 atoms, 7×7×7 k-mesh, spin-polarised): from 10 s (bands at 20 k-points) to 29 s (bands at 320 k-points) on 16 vCPUs (AMD EPYC), summing to 55 s.", "BoltzTraP2, band interpolation and Boltzmann transport, 2 runs (13 atoms, 9 bands): 5 s (20 irreducible k-points) and 5 s (45 irreducible k-points) on 4 vCPUs (AMD EPYC).", "Together these used 15 vCPU-minutes."]}}